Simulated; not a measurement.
{"formula": "Al2W3O12", "space_group": "Pbcn", "property": "the electronic and static permittivities, Born charges and optical vibrations at Γ", "method": {"name": "the dielectric response, starting from the crystal as relaxed in revPBE+D3", "program": "our DFT code", "run_in": "revPBE+D3", "as_run": ["Our DFT code calculated the response to a field and the vibrations at Γ by perturbation theory in revPBE+D3, for the relaxed crystal."], "by_quantity": ["birefringence: revPBE+D3, of the electrons alone, at long wavelengths; in size", "refractive index: revPBE+D3, of the electrons alone, at long wavelengths"], "in_general": "Perturbation theory gives the electronic permittivity and, except in most magnets, the Born charges. Where it can't take the ground state's functional, another stands in. Harmonic vibrations give the ions' part. Against measurements, r²SCAN's electronic permittivity was typically 5% off (HSE06's 2%), at worst 31% high or 66% low, and the top frequency 3%. Across 120 crystals, r²SCAN's static permittivity was typically 4% off below 20, and 21% above. Our DFT code gives the electrons' response and force constants. A repeat uses VASP. Our own scripts take slopes where runs give only forces or Berry phases, impose symmetry and sum rules, find the modes, and apply Gonze and Lee's formulas."}, "notes": ["Our DFT code calculated the response to a field and the vibrations at Γ by perturbation theory in revPBE+D3, for the relaxed crystal."], "caution": "Some of these results are doubtful; see the notes after them.", "values": {"electronic_permittivity": 2.98, "static_permittivity": 6.2, "refractive_index": 1.727, "birefringence": 0.021, "lowest_optical_vibration_at_Γ_in_cm⁻¹": -6, "highest_vibration_at_Γ_without_the_longitudinal_shift_in_cm⁻¹": 1028, "highest_vibration_at_Γ_with_the_longitudinal_shift_in_cm⁻¹": 1031}, "structure": {"cell": {"a": 12.579, "b": 9.119, "c": 9.187}, "sites": [["Al", "8d", 0.1209, 0.2503, 0.0365], ["W", "4c", 0, 0.5237, 0.25], ["W", "8d", 0.1452, 0.0993, 0.3783], ["O", "8d", 0.0192, 0.1765, 0.4216], ["O", "8d", 0.0613, 0.3663, 0.8862], ["O", "8d", 0.0992, 0.4089, 0.1704], ["O", "8d", 0.1411, 0.0947, 0.9028], ["O", "8d", 0.1757, 0.1339, 0.1914], ["O", "8d", 0.2425, 0.1787, 0.495]], "relaxed_in": "revPBE+D3", "starting_structure": "a calculated one from the Materials Project"}, "notes_on_the_results": {"notes": ["Electronic permittivity ε∞, with the ions held: 2.94 along a, 3.01 along b and 3.00 along c, with a mean of 2.98. Well below the gap and above the vibrations, the mean gives a refractive index of 1.727, and the birefringence is 0.021.", "Born charges in e, as means over directions, with their range over an element's sites: Al +4.29, W +3.55 to +3.66, O −1.73 to −1.55.", "Static permittivity, with the ions free and the cell held: 5.88 along a, 6.35 along b and 6.30 along c, with a mean of 6.18. Of the 3.19 that the ions add to the mean, 0.44 comes from the vibration at 421 cm⁻¹ (kinetic energy 66% Al and 32% O), 0.39 from that at 422 cm⁻¹ (64% Al and 32% O) and 0.26 from that at 340 cm⁻¹ (88% O). No mean frequency of the polar vibrations is given, since the lowest vibration came out imaginary.", "Optical vibrations at Γ, without the longitudinal shift, run from 6i to 1028 cm⁻¹, and number 201. The lowest one's kinetic energy is 87% O and 12% W, and the highest one's 95% O. With the field that a long polar wave brings, the highest frequency in any direction is 1031 cm⁻¹.", "The lowest frequency is too near zero to tell whether the crystal would distort, since for such a vibration a real one under 30 cm⁻¹ can't be told from an imaginary one.", "By site, the lowest vibration's kinetic energy is 24% O4, 16% O1, 16% O6, 14% O2, 12% O3 and 12% W1."], "on_the_method": {"caveats": ["No mean frequency of the polar vibrations is given, since the lowest vibration came out imaginary.", "The lowest frequency is too near zero to tell whether the crystal would distort, since for such a vibration a real one under 30 cm⁻¹ can't be told from an imaginary one.", "D3's coefficients change steeply with this crystal's size, which may have given it a false cell, energy, modulus or magnetic order."]}}, "run_times": {"this_calculation": ["Our DFT code, revPBE+D3 DFPT Γ-point phonons, permittivity and Born charges with their ground state (68 atoms, 8 k-points, further k-points of its own for the field's response): 5.9 min on 16 vCPUs (Intel Xeon)."]}}